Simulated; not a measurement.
{"formula": "Rh3GaAl2", "space_group": "P4/mmm", "property": "Bader charges", "method": {"name": "r²SCAN, with Bader's analysis of the density", "program": "our DFT code", "known_error": "In our tests on over 100 crystals, our DFT code's and VASP's mean charges of an element differed by 0.01 e in the median, and by about 0.3 e at most, in perchlorates, where our DFT code's match a calculation with all the electrons."}, "notes": ["Sites are numbered by element in the order of the structure's list, and are given only where an element's atoms differ by 0.05 e or more.", "A Bader charge is not an oxidation state: in a salt it's usually smaller, and in an alloy it also counts how the atoms share the space.", "Our own script averages the atoms' charges, and gives any maximum of the density on a bond between two like atoms of a non-metal or metalloid to those atoms.", "Electrons between the atoms, as in an electride, count as an atom's unless the density has a maximum there."], "structure": {"cell": {"a": 2.986, "c": 8.952}, "sites": [["Rh", "1a", 0, 0, 0], ["Rh", "2g", 0, 0, 0.3322], ["Ga", "1d", 0.5, 0.5, 0.5], ["Al", "2h", 0.5, 0.5, 0.1657]], "relaxed_in": "r²SCAN", "starting_structure": "a calculated one from the Open Quantum Materials Database"}, "values": {"mean_charges_e": {"Rh": -1.61, "Ga": 0.65, "Al": 2.09}, "charges_of_unlike_sites_e": {"Rh1": -2.08, "Rh2": -1.38}, "mean_basin_volumes_Å3": {"Rh": 19.7, "Ga": 10.8, "Al": 5.0}}, "ground_state": {"method": "r²SCAN", "program": "our DFT code", "energy_above_hull_meV_per_atom": 0, "magnetic_order": "none"}, "run_times": {"this_property": ["Our DFT code, r²SCAN single point with Bader charges (6 atoms, 1,152 k-points): 15 s on 4 vCPUs (AMD EPYC)."]}}